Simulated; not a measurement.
{"formula": "GeO2", "space_group": "P3_121", "property": "relaxed structure and ground state", "method": {"name": "B3LYP", "program": "dft", "in_general": "The crystal is relaxed with density functional theory in a plane-wave PAW code, using B3LYP, a hybrid functional that was fitted to molecules, with a fifth of exact exchange, with spin. DFT starts from a learned potential's guess (PET-MAD or PET-OMat) where that lies near the starting structure, and from the starting structure too where the guess goes far. A few collinear magnetic orders are tried wherever a moment survives, and the relaxation keeps the starting symmetry unless such an order lowers it. All this is at 0 K, for perfectly ordered crystals, without zero-point energy, spin–orbit coupling, a Hubbard U or long-range dispersion forces. Here r²SCAN relaxes each crystal first and searches its magnetic orders. B3LYP then relaxes it again on a coarser k-mesh, and its energy is corrected to the usual mesh by the change that r²SCAN shows between the two. In HSE06, where we tested it, that leaves an error of about 2 meV per atom in an insulator, and up to 20 in a metal. Where both functionals give a crystal no moments and a gap of over 0.15 eV, and r²SCAN shows that the coarser mesh displaces its structure, that is corrected in the same way."}, "structure": {"cell": {"a": 5.129, "c": 5.748}, "sites": [["Ge", "3a", 0.4586, 0, "1/3"], ["O", "6c", 0.1119, 0.7087, 0.4312]], "relaxed_in": "B3LYP", "starting_structure": "a measured one from the Crystallography Open Database", "before_relaxation": {"space_group": "P3_121", "cell": {"a": 4.989, "c": 5.653}, "sites": [["Ge", "3a", 0.4512, 0, "1/3"], ["O", "6c", 0.0952, 0.6978, 0.4238]]}}, "values": {"volume_Å3_per_atom": 14.55, "density_g_per_cm3": 3.98, "formation_energy_eV_per_atom": -1.713, "band_gap_eV": 5.51, "least_direct_gap_eV": 5.62, "magnetic_order": "none"}, "measured": ["Measured at 298 K: a = 4.989 Å and c = 5.653 Å (Lignie et al., Journal of Applied Crystallography, 2012; COD 2300365). The relaxed volume is 7.5% larger. In the measured cell, the relaxed fractional coordinates put every atom within 0.09 Å of its measured place."], "notes_on_the_results": {"notes": ["Relaxed GeO₂: space group P3_121, 9 atoms in the primitive cell, 14.55 Å³ per atom, 3.98 g/cm³", "Neighbours: Ge has 4 O at 1.75 Å [GeO₄ tetrahedron]. O has 2 Ge at 1.75 Å (134° apart). The shortest Ge–Ge distance is 3.22 Å.", "Formation energy: −1.713 eV per atom, from Ge (space group Fd-3m) and O₂ molecules.", "Magnetism: no moments.", "r²SCAN had relaxed the crystal to 13.59 Å³ per atom.", "Band gap (B3LYP): 5.51 eV, indirect, from K to Γ. The least direct gap is 5.62 eV, at Γ. On this structure r²SCAN's gap is 4.06 eV, and its least direct gap is 4.17 eV."]}, "run_times": {"this_calculation": ["r²SCAN single point, 4 runs (9 atoms): from 3 s (36 k-points) to 33 s (448 k-points) on 4 vCPUs, summing to 57 s.", "r²SCAN relaxation (9 atoms, 100 k-points, 6 steps): 11 s on 4 vCPUs (Intel Xeon Platinum 8375C).", "B3LYP relaxation (9 atoms, 36 k-points, 6 steps): 19 s on 16 vCPUs (Intel Xeon).", "r²SCAN single point with band energies, 2 runs (9 atoms, 100 k-points): 6 s (bands at 31 k-points) and 8 s (bands at 78 k-points) on 4 vCPUs (Intel Xeon 6975P-C).", "B3LYP single point with band energies (9 atoms, 4×4×4 k-mesh, bands at 3 k-points): 14 s on 16 vCPUs (AMD EPYC).", "Together these used 14 vCPU-minutes."]}}